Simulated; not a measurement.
{"material": "amorphous Ta₇₁Nb₂₁La₈ oxide", "family": "optical oxide films and glasses", "design": {"base": "Ta", "second": "Nb", "second_percent": 21, "third": "La", "third_percent": 8, "fourth": null, "fourth_percent": 0}, "nominal_atomic_percent": {"La": 2.34, "Nb": 6.14, "O": 70.76, "Ta": 20.76}, "method": "One cell of this glass, which learned potentials quenched from the melt and DFT then relaxed. One cell's values scatter about the glass's. Springs kept the hot anions from pairing. So fast a quench leaves more disorder than a real glass has, and the composition may really crystallise or unmix. VASP then calculated the cells in r²SCAN+rVV10 at one k-point, without spin. A cell counts as relaxed if no force is over 0.15 eV/Å. A learned potential proposes how the ions follow a strain or a field, and directions in which it slides are pinned. That can leave one cell's modulus a fifth too high. The moduli are Voigt's averages, an upper bound. Neighbours are counted within 1.32 times the cation's usual distance to its three nearest anions, and their means are over the cations. The mean bond length averages each kind of bond's median. The formation energy is from the elements' crystals and molecules, whose runs had their own cutoff and k-meshes, with no correction. The electrons' responses are plain r²SCAN's. The spectrum is of independent electrons on a finer mesh, with the empty bands raised by HSE06's shift. Tauc's line is fitted where α is 30,000 to 200,000 per cm, and no gap is given where it ends well below the cells' lowest transitions. The index is at 633 nm, from ε∞ in a finite field, with that spectrum's dispersion.", "check_against_measurements": {"summary": "Against measurements on dense films and bulk glasses of oxides and oxynitrides, this method's mean error, and its root-mean-square error in a change, were: density 1% low and 5% (45 cases); Young's modulus 18% low and 21% (29 cases); index 1% high and 3% (34 cases); dielectric constant κ 3% low and 37% (76 cases); Tauc gap 13% low and 23% (31 cases, and 1 with no value). Over amorphous materials of all sorts, they were 1% high and 2% for 50 bond lengths, and 1% high and 13% for 53 coordination numbers. No formation energy or thermal conductivity was compared.", "properties": {"density": {"bar": "met", "least_change_taken_as_resolved": "12%"}, "Young's modulus": {"bar": "missed, with an error in a change of 21% (23% among films), against a bar of 11% and 64% for predicting no change", "least_change_taken_as_resolved": "26%"}, "refractive index": {"bar": "missed, with an error in a change of 4.1% among films, against a bar of 3.5% and 19% for predicting no change", "least_change_taken_as_resolved": "7%"}, "dielectric constant κ": {"bar": "missed, with an error in a change of 37% (45% among films), against a bar of 15% and 90% for predicting no change", "least_change_taken_as_resolved": "57%"}, "Tauc gap": {"bar": "missed, with an error in a change of 23%, against a bar of 9% and 39% for predicting no change", "least_change_taken_as_resolved": "26%"}, "mean bond length": {"bar": "missed, with an error in a change of 2.7% among films, against a bar of 2% and 22% for predicting no change", "least_change_taken_as_resolved": "4%"}, "mean coordination number": {"bar": "missed, with an error in a change of 13% (15% among films), against a bar of 10% and 69% for predicting no change", "least_change_taken_as_resolved": "17%"}}}, "atoms_in_the_cell": {"La": 2, "Nb": 6, "O": 68, "Ta": 20}, "density_g_per_cm3": 7.023, "youngs_modulus_gpa": 86.186, "mean_coordination": 5.929, "mean_bond_length_angstrom": 2.029, "formation_energy_ev_per_atom": -3.062, "static_dielectric_constant": 21.403, "refractive_index": 2.137, "tauc_gap_ev": 4.487, "bulk_modulus_gpa": 61.974, "shear_modulus_gpa": 33.979, "electronic_dielectric_constant": 4.371, "hse06_gap_between_levels_at_gamma_ev": 4.704, "failures": [], "structure_from_the_learned_potential": {"cubic_cell_side_angstrom": 10.992, "positions_angstrom": {"La": [[4.164, 8.809, 7.955], [3.206, 1.41, 9.281]], "Nb": [[10.606, 10.664, 8.116], [9.584, 7.611, 6.07], [2.164, 10.468, 5.676], [1.604, 0.778, 1.991], [7.25, 9.781, 5.49], [8.779, 2.182, 5.612]], "O": [[6.119, 9.919, 8.67], [1.753, 5.939, 6.778], [10.676, 8.643, 7.714], [9.261, 9.156, 2.231], [1.893, 3.716, 8.325], [10.21, 3.799, 8.382], [10.825, 0.273, 1.77], [8.909, 10.345, 8.889], [2.108, 5.282, 1.041], [8.083, 8.69, 6.994], [9.338, 7.368, 9.469], [5.444, 1.233, 2.698], [0.451, 9.903, 9.738], [2.026, 1.552, 0.451], [5.056, 1.559, 7.715], [9.421, 0.961, 4.146], [7.506, 5.079, 9.282], [7.662, 0.138, 1.104], [7.516, 2.592, 10.77], [5.01, 1.324, 10.778], [8.68, 3.55, 4.029], [5.355, 10.307, 5.414], [6.406, 7.315, 8.516], [5.749, 5.271, 10.953], [4.702, 7.618, 10.651], [0.845, 1.19, 8.569], [2.719, 7.7, 1.05], [5.478, 9.888, 1.391], [7.796, 0.4, 6.105], [0.949, 10.277, 3.847], [0.421, 5.899, 9.306], [6.346, 7.875, 5.269], [1.638, 7.306, 3.306], [7.687, 3.002, 6.94], [3.963, 6.48, 4.936], [6.473, 3.333, 1.817], [6.565, 2.298, 4.866], [2.066, 7.628, 9.102], [3.018, 10.393, 1.893], [3.625, 5.103, 9.894], [3.307, 0.404, 4.345], [9.349, 6.123, 7.177], [9.371, 4.733, 10.849], [7.916, 5.426, 1.82], [5.482, 4.316, 7.814], [2.629, 8.637, 5.793], [4.014, 6.456, 7.939], [7.511, 8.626, 10.863], [0.148, 7.663, 0.494], [1.843, 2.24, 6.043], [3.468, 10.045, 10.026], [6.928, 10.098, 3.542], [4.577, 5.986, 2.296], [9.179, 9.302, 4.842], [0.242, 7.466, 5.369], [9.855, 1.35, 7.207], [10.587, 5.538, 2.594], [10.381, 3.221, 5.802], [0.424, 10.599, 6.324], [4.457, 8.637, 3.405], [2.969, 10.788, 7.294], [8.735, 6.59, 4.622], [1.451, 2.21, 3.238], [4.358, 3.317, 5.396], [6.749, 7.673, 2.493], [6.28, 5.077, 4.04], [3.839, 3.347, 3.006], [1.836, 4.833, 4.471]], "Ta": [[4.868, 10.476, 3.549], [2.225, 5.615, 8.544], [9.465, 5.403, 9.013], [3.879, 6.106, 0.648], [5.776, 2.824, 6.696], [7.584, 8.92, 8.96], [0.967, 6.567, 1.753], [2.136, 6.766, 5.094], [8.883, 5.236, 3.375], [5.54, 6.997, 3.873], [5.626, 3.347, 3.559], [7.536, 4.402, 0.216], [7.473, 9.22, 1.649], [3.88, 9.22, 0.598], [10.137, 10.402, 3.45], [5.505, 5.753, 9.008], [2.535, 3.152, 4.482], [0.391, 2.682, 7.375], [0.232, 8.037, 9.549], [6.372, 1.472, 0.945]]}}, "structure_relaxed_by_dft": {"cubic_cell_side_angstrom": 10.943, "positions_angstrom": {"La": [[4.167, 8.757, 7.814], [3.21, 1.376, 9.272]], "Nb": [[10.544, 10.644, 8.104], [9.53, 7.618, 6.046], [2.169, 10.53, 5.638], [1.673, 0.738, 2.088], [7.145, 9.768, 5.468], [8.746, 2.186, 5.568]], "O": [[6.092, 9.909, 8.565], [1.649, 5.998, 6.743], [10.632, 8.648, 7.688], [9.276, 9.037, 2.24], [1.92, 3.711, 8.19], [10.194, 3.803, 8.297], [10.845, 0.258, 1.781], [8.854, 10.332, 8.887], [2.041, 5.176, 1.148], [8.045, 8.68, 6.97], [9.29, 7.354, 9.421], [5.454, 1.231, 2.667], [0.444, 9.902, 9.729], [2.139, 1.469, 0.536], [5.046, 1.607, 7.694], [9.358, 0.954, 4.116], [7.459, 5.122, 9.274], [7.725, 0.089, 1.167], [7.518, 2.505, 10.662], [5.038, 1.223, 10.723], [8.653, 3.564, 4.005], [5.234, 10.331, 5.31], [6.353, 7.316, 8.478], [5.658, 5.088, 10.924], [4.717, 7.439, 10.611], [0.865, 1.201, 8.528], [2.709, 7.581, 1.01], [5.5, 9.779, 1.374], [7.69, 0.425, 6.101], [0.954, 10.197, 3.859], [0.42, 5.886, 9.309], [6.184, 7.901, 5.379], [1.649, 7.3, 3.263], [7.687, 3.081, 6.881], [3.941, 6.419, 4.973], [6.546, 3.265, 1.801], [6.564, 2.295, 4.836], [2.051, 7.635, 9.027], [3.099, 10.255, 1.902], [3.537, 5.069, 9.868], [3.21, 0.493, 4.152], [9.347, 6.112, 7.138], [9.363, 4.636, 10.768], [7.855, 5.435, 1.715], [5.462, 4.351, 7.801], [2.626, 8.664, 5.713], [3.966, 6.41, 7.905], [7.46, 8.564, 10.821], [0.139, 7.634, 0.51], [1.871, 2.138, 5.967], [3.493, 9.925, 9.955], [6.872, 10.034, 3.515], [4.584, 5.919, 2.354], [9.082, 9.314, 4.841], [0.227, 7.522, 5.291], [9.793, 1.352, 7.17], [10.38, 5.632, 2.673], [10.382, 3.184, 5.717], [0.446, 10.581, 6.305], [4.446, 8.54, 3.37], [2.993, 10.772, 7.263], [8.588, 6.643, 4.669], [1.386, 2.264, 3.198], [4.371, 3.34, 5.333], [6.796, 7.587, 2.591], [6.391, 5.053, 3.99], [3.832, 3.307, 2.952], [1.835, 4.839, 4.463]], "Ta": [[4.802, 10.42, 3.418], [2.191, 5.614, 8.484], [9.427, 5.393, 8.971], [3.811, 5.955, 0.715], [5.765, 2.872, 6.676], [7.545, 8.891, 8.917], [0.871, 6.495, 1.789], [2.098, 6.792, 5.063], [8.62, 5.279, 3.402], [5.493, 6.967, 3.925], [5.626, 3.302, 3.513], [7.516, 4.33, 0.194], [7.478, 9.119, 1.673], [3.902, 9.074, 0.559], [10.097, 10.345, 3.425], [5.451, 5.77, 9.041], [2.523, 3.144, 4.432], [0.411, 2.672, 7.31], [0.238, 8.031, 9.528], [6.427, 1.41, 0.909]]}}, "run_times": ["melt and quench on the learned potential PET-MAD-S 1.6 (with VASP's single points, to correct its pressure), 6 runs (96 to 102 atoms): 6,714 to 12,740 s each on 4 vCPUs (AMD EPYC).", "r²SCAN+rVV10 relaxation in VASP, 6 runs (96 to 102 atoms): 1,223 to 3,058 s each on 16 vCPUs (AMD EPYC, Intel Xeon).", "r²SCAN response to a field in VASP, 4 runs (96 to 102 atoms): 2,504 to 6,392 s each on 16 vCPUs (AMD EPYC, Intel Xeon).", "r²SCAN+rVV10 force constants in VASP, 4 runs (96 to 102 atoms): 564 to 1,455 s each on 16 vCPUs (AMD EPYC, Intel Xeon).", "r²SCAN+rVV10 elastic constants in VASP, 5 runs (96 to 102 atoms): 1,290 to 1,812 s each on 16 vCPUs (AMD EPYC, Intel Xeon).", "HSE06 levels in VASP, 4 runs (96 to 102 atoms): 293 to 440 s each on 16 vCPUs (AMD EPYC, Intel Xeon).", "r²SCAN optical spectrum in VASP, 4 runs (96 to 102 atoms): 567 to 1,364 s each on 16 vCPUs (AMD EPYC, Intel Xeon).", "r²SCAN response to a field in VASP (again, by damped steps, as the Born charges had missed their sum rule) (102 atoms): 5,644 s on 16 vCPUs (AMD EPYC).", "r²SCAN+rVV10 elastic constants in VASP, with no result: 1,855 s on 16 vCPUs (AMD EPYC)."]}